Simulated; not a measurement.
{"formula": "BaTa2O6", "space_group": "P-31m", "property": "point defect", "of": {"defect": "K on Ba's site"}, "method": {"name": "HSE06 supercell at one k-point, with the atoms held where r²SCAN left them after a search in PBEsol, and corrected for its size", "program": "VASP 6.6.1, with our DFT code for the band gap and the permittivities, and pydefect 0.10.1 for the correction", "known_error": "Only two deep acceptors' levels were checked, which were 0.06 and 0.13 eV deeper than measured; it binds localised holes less deeply than our study in r²SCAN, by up to 2 eV in the widest gaps."}, "notes": ["Charges from +1 to −1 were calculated, in a supercell of 72 atoms whose images lie 10.7 Å apart. There, at one mean-value k-point, away from Γ, VASP relaxed nine defect structures with PBEsol, and then, with r²SCAN, the best at each charge that the defect held. A relaxation stops, often at its first step in the second functional, once it is predicted to gain under 4 meV more in the first or 8 meV in the second, and that gain is counted. One that runs out of steps may have up to 50 meV left. The size correction (after Kumagai and Oba) uses a static permittivity of 9.5 to 18.3 by axis.", "This K has no valence electron left to give once the defect's charge is −1, so at +1 the further holes are on the host's atoms. Only the nearest neighbours are listed, so longer bonds may be left out.", "In such a compound of Ta, HSE06's gap may be too wide as well as too narrow, and the levels' depths err with it.", "The remaining notes are on the crystal's structure and ground state.", "In a wide-gap oxide of Ti, V, Nb, Ta, Mo or W, the gap in r²SCAN is typically 0 to 15% below the measured edge of absorption, by our tests."], "caution": "Some of these results are doubtful; see the notes after them.", "structure": {"cell": {"a": 5.351, "c": 5.679}, "sites": [["Ba", "1a", 0, 0, 0], ["Ta", "2d", "1/3", "2/3", 0.5], ["O", "6k", 0.3953, 0, 0.303]], "relaxed_in": "r²SCAN", "starting_structure": "a calculated one from the Alexandria database"}, "values": {"host_band_gap_eV": 5.93, "stable_charges": [1, -1], "further_charges_may_be_stable": true, "transition_levels": [{"charges": "+1/-1", "above_valence_band_eV": 0.73, "below_conduction_band_eV": 5.21}]}, "ground_state": {"method": "r²SCAN", "program": "our DFT code", "energy_above_hull_meV_per_atom": 17, "magnetic_order": "none"}, "notes_on_the_results": {"notes": ["VASP then ran HSE06 on four of the defect's structures and on the perfect cell, with the atoms held. Those are the states that were stable in r²SCAN or might become so, and the hybrid hasn't tested any other charge. The valence-band top is the perfect cell's highest level, moved by r²SCAN's step from its k-point to the true top, and the gap of 5.9 eV is HSE06's by our DFT code. These values leave out spin–orbit coupling, which narrows the ground state's gap by 0.05 eV.", "As the Fermi level rises through the gap, the defect's charge goes from +1 to −1. (+1/−1) lies 0.73 eV above the valence-band top and 5.21 eV below the conduction-band bottom. It takes more than one electron at once, but there the charge 0 lies 0.06 eV higher, so near that a negative U isn't shown.", "Counting from the valence-band top, the study from r²SCAN's energies, in the same gap, has (+1/0) unsettled at 0.11 eV; (0/−1) at 1.04 eV. That study's energy at a charge of 0 isn't plain r²SCAN's, whose self-interaction tends to spread a carrier. The trapped hole's energy is taken from its orbital, as calculated in the same structure without that carrier.", "At a charge of −1, it has 6 O at 2.77 Å, where Ba had 6 O at 2.73 Å. At a charge of +1, it has 5 O at 2.67 to 2.76 Å, where Ba had 6 O at 2.73 Å (of which 1 O is now 3.28 Å away), and two O have formed a bond of 1.55 Å.", "With self-interaction taken out, the study in r²SCAN traps a hole 1.04 eV from the valence-band top, at a charge of 0. Methods can differ by half an eV or more on such a carrier, even on one structure.", "The remaining notes are on the crystal's structure and ground state.", "The crystal lies 17 meV per atom above another structure of this formula, one built by analogy with a form of BaNb₂O₆, in space group Pbam."]}, "run_times": {"this_property": ["Our DFT code, r²SCAN single point (9 atoms, 81 k-points): 4 s on 4 vCPUs (AMD EPYC 9R45).", "Our DFT code, HSE06 single point with band energies (9 atoms, 4×4×4 k-mesh, bands at 5 k-points): 67 s on 16 vCPUs (Intel Xeon).", "Our DFT code, r²SCAN single point with band energies (9 atoms, 180 k-points, bands at 4 k-points): 8 s on 4 vCPUs (Intel Xeon 6975P-C).", "Our DFT code, r²SCAN DFPT Γ-point phonons, permittivity and Born charges with their ground state (9 atoms, 81 k-points, further k-points of its own for the field's response): 13 s on 16 vCPUs (AMD EPYC).", "pydefect, finite-size charge corrections, 13 runs: 2 to 4 s each on 4 vCPUs, summing to 38 s.", "Its runs, timed or not, include those on the perfect crystal, and the semilocal search for the defect's structures."]}}